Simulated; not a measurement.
{"conductor": "Rh (fcc)", "boundary": "Σ19 (331)[1-10] symmetric tilt boundary", "disorientation_deg": 26.5, "series": ["The resistance of grain boundaries in Rh (fcc): symmetric tilt about [1-10]", "The resistance of the Σ19 (331)[1-10] symmetric tilt boundary in cubic conductors"], "method": "Landauer transmission at zero bias between two semi-infinite perfect crystals, from plane-wave PAW DFT in our DFT code, in r²SCAN, PBEsol and LAK (the meta-GGA of Lebeda, Aschebrock and Kümmel), all on one structure. The junction's potential comes from a slab of 54 atoms, with about 15 Å or more of each crystal, k-points that span 38 Å or more, a Gaussian smearing of 0.1 eV and no search for lower electronic states. The program then solved that slab again with Fermi–Dirac occupations at 300 K, on k-points that it chose for an error of 1% in the resistance (345 inequivalent ones in r²SCAN, where the table of runs counts the first run's). Each crystal's potential comes from a bulk run of its own. The plane waves fade out smoothly around 450 eV in r²SCAN, 360 eV in PBEsol and 570 eV in LAK. The conductance per area, G, is averaged over the electrons' energies at 300 K, with the atoms at rest, and is summed over 542 inequivalent k-points in r²SCAN, which the program refined. With G₁ and G₂ the perfect crystals' ballistic conductances, the specific resistance is 1/G − (1/G₁ + 1/G₂)/2, a formula that takes the arriving electrons' directions to be randomised. 1 fΩ m² is 10⁻¹⁵ Ω m².", "structure_found_by": "The clean boundary is flat, ordered and at 0 K. 1,066 trials on interatomic potentials, ranked by the learned potential PET-MAD, proposed its forms. r²SCAN relaxed the best in a periodic bicrystal, whose boundaries are about 12 Å apart, and this is the lowest that ended soundly, or the simplest that ties with it. It was then set between two perfect crystals at r²SCAN's lattice, which were held at the offset of that bicrystal's grains, and r²SCAN relaxed the 18 Å between them again, in a slab with about 7 Å or more of each.", "tests": "On 15 ordered grain boundaries in 11 conductors, 25 Å of each crystal in the slab changed the resistance by at most 0.5%. Relaxing a region about 10 Å thicker around each of those boundaries changed its resistance by at most 2%. As a second code, SIESTA with TBtrans repeated 200 of our smaller ordered boundaries in PBEsol, on the same structures and by the same formula. Of those, 95 had a guest, and 183 were drawn at random. It gave no result on 2 more. Our DFT code's whole resistance differed from SIESTA's by a median 1.3%, and by at most 20%.", "lab_check": "This method missed its lab check. As a share of what measured polycrystals show for each boundary crossed, which is itself uncertain by up to twofold, the median resistance of clean coincidence boundaries was about 90% in Al, 20% in Cu and 20% in Ni. Against less certain measurements it was about 50% in Au and 80% in Mo. Aluminium's coherent twin resisted 9 times as much as in its one measurement, in each of two programs. Earlier studies by this method missed too, as real boundaries in bulk metals resisted more than the calculated ones.", "results": {"r²SCAN": {"specific_resistance_fOhm_m2": 0.447, "conductance_per_fOhm_m2": 1.13, "perfect_crystal's_ballistic_conductance_per_fOhm_m2": 2.29, "percent_of_channels_reflected": 50.6, "program's_estimate_of_the_k_sum's_error_in_the_conductance_percent": 0.8}, "PBEsol": {"specific_resistance_fOhm_m2": 0.453, "conductance_per_fOhm_m2": 1.12, "perfect_crystal's_ballistic_conductance_per_fOhm_m2": 2.27, "percent_of_channels_reflected": 50.7, "program's_estimate_of_the_k_sum's_error_in_the_conductance_percent": 0.8}, "LAK": {"specific_resistance_fOhm_m2": 0.438, "conductance_per_fOhm_m2": 1.149, "perfect_crystal's_ballistic_conductance_per_fOhm_m2": 2.31, "percent_of_channels_reflected": 50.3, "program's_estimate_of_the_k_sum's_error_in_the_conductance_percent": 0.8}}, "range_across_methods_as_percent_of_their_mean": 3.4, "resistivity_that_one_such_boundary_across_a_line_every_10_nm_would_add_uOhm_cm": {"r²SCAN": 4.47, "PBEsol": 4.53, "LAK": 4.38}, "copper_calculated_likewise": {"boundary": "Σ19 (331)[1-10] symmetric tilt boundary", "specific_resistance_fOhm_m2": {"r²SCAN": 0.256, "PBEsol": 0.253, "LAK": 0.265}, "this_boundary's_over_that": {"r²SCAN": 1.7, "PBEsol": 1.8, "LAK": 1.7}}, "the_boundary": {"about": "In r²SCAN, for the clean boundary in the periodic bicrystal. A bond joins atoms within 3.24 Å. An atom is disturbed if its neighbours lie, as a root mean square, over a tenth of the shortest bond from their places in either grain.", "lattice_constants_A": [3.801, 3.801, 3.801], "energy_J_m2": 1.284, "excess_volume_A3_per_A2": 0.28, "repeat's_area_A2": 15.7, "the_boundary's_plane_is": "no mirror or glide plane", "disturbed_atoms_per_nm2": 38.1, "net_bonds_missing_per_nm2": 31.8, "shortest_distances_A": {"bicrystal": {"Rh–Rh": 2.48}, "bulk": {"Rh–Rh": 2.69}}}, "its_electrons": {"method": "r²SCAN", "percent_reflected_at_0.15_eV_below_the_Fermi_level_at_it_and_0.15_eV_above": [51, 51, 50], "least_and_most_Bader_charge_e": {"between_the_crystals": {"Rh": [-0.02, 0.01]}, "in_the_lower_crystal": {"Rh": 0.0}}}, "structure": {"repeat_in_the_plane_A": [[2.6874, 0.0, 0.0], [-1.3437, 5.8571, 0.0]], "lower_crystal": {"fills_the_heights_below_A": 3.671, "vectors_A": [[-2.6874, 0.0, 0.0], [-1.3437, -5.8571, 0.0], [1.3437, 2.1579, 0.8719]], "atoms_A": [["Rh", 0.0, 0.698, 5.851]]}, "atoms_between_A": [["Rh", 1.344, 2.238, 4.099], ["Rh", 0.0, 4.404, 4.987], ["Rh", 0.0, 0.704, 5.852], ["Rh", 1.344, 2.858, 6.705], ["Rh", 0.0, 5.017, 7.599], ["Rh", 0.0, 1.313, 8.466], ["Rh", 1.344, 3.467, 9.323], ["Rh", 0.0, 5.646, 10.22], ["Rh", 0.0, 1.948, 11.073], ["Rh", 1.344, 4.045, 11.868], ["Rh", 0.0, 0.54, 13.11], ["Rh", 0.0, 4.234, 14.049], ["Rh", 1.344, 2.059, 14.805], ["Rh", 1.344, 5.793, 15.749], ["Rh", 0.0, 3.615, 16.595], ["Rh", 1.344, 1.467, 17.472], ["Rh", 1.344, 5.157, 18.359], ["Rh", 0.0, 3.007, 19.221], ["Rh", 1.344, 0.849, 20.074], ["Rh", 1.344, 4.542, 20.965]], "upper_crystal": {"fills_the_heights_above_A": 21.394, "vectors_A": [[2.6874, 0.0, 0.0], [1.3437, 5.8571, 0.0], [-1.3437, -2.1579, 0.8719]], "atoms_A": [["Rh", 1.344, 5.16, 18.343]]}}, "run_times": ["r²SCAN relaxation between two leads, in our DFT code (36 atoms): 31 s on 16 vCPUs (AMD EPYC).", "r²SCAN transmission in our DFT code (54 atoms): 2,838 s on 32 vCPUs (AMD EPYC).", "PBEsol transmission in our DFT code (54 atoms): 769 s on 32 vCPUs (AMD EPYC).", "LAK transmission in our DFT code (54 atoms): 7,365 s on 32 vCPUs (AMD EPYC)."]}